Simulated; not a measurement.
{"formula": "Ag2PbCdCl6", "space_group": "R-3", "property": "band gap", "method": {"name": "HSE06, without phonons or spin–orbit coupling, but for the values that name the coupling", "program": "dft", "known_error": "In our tests on ten halides of Tl or Pb, HSE06 without spin–orbit coupling missed the measured gap by 0.3 eV on average, either way."}, "notes": ["The change that spin–orbit coupling makes to the gap is from HSE06 made self-consistent with it.", "In our tests on five halides of Tl or Pb, HSE06's gap with the coupling was 0.4 to 1.0 eV narrower than the measured one.", "Coordinates of k are in the reciprocal axes of the conventional cell."], "structure": {"cell": {"a": 6.784, "c": 19.653}, "sites": [["Ag", "6c", 0, 0, 0.1802], ["Pb", "3a", 0, 0, 0], ["Cd", "3b", 0, 0, 0.5], ["Cl", "18f", 0.009, 0.323, 0.5761]], "relaxed_in": "r²SCAN+rVV10", "starting_structure": "a calculated one from the Alexandria database"}, "values": {"band_gap_eV": 4.04, "gap_type": "indirect", "valence_top_at": "zone-boundary point k = (0, 0.5, 1)", "conduction_bottom_at": "zone-boundary point k = (0, 0, 1.5)", "least_direct_gap_eV": 4.23, "least_direct_gap_at": "zone-boundary point k = (0, 0, 1.5)", "band_gap_with_spin_orbit_eV": 3.73, "least_direct_gap_with_spin_orbit_eV": 3.91}, "ground_state": {"method": "r²SCAN+rVV10", "program": "dft", "energy_above_hull_meV_per_atom": 45, "band_gap_eV": 3.17, "band_gap_with_spin_orbit_eV": 2.88, "magnetic_order": "none"}, "notes_on_the_results": {"notes": ["The remaining notes are on the crystal's structure and ground state.", "The crystal's relaxation began in space group P1 with 10 atoms in the primitive cell, and ended within 0.03 Å of the higher symmetry of space group R-3."]}, "run_times": {"this_property": ["HSE06 single point with band energies, 2 runs (10 atoms, 3×3×3 k-mesh): 35 s (bands at 3 k-points) and 54 s (bands at 10 k-points) on 16 vCPUs (Intel Xeon).", "HSE06+SOC single point with band energies (10 atoms, 3×3×3 k-mesh, bands at 3 k-points): 5.5 min on 16 vCPUs (Intel Xeon).", "Together these used 1.9 vCPU-hours."]}}